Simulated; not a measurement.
{"formula": "Sc2(SeO3)3", "space_group": "P6_3/m", "property": "Seebeck coefficient against doping and temperature", "of": {"carriers": "holes"}, "method": {"name": "Boltzmann equation at a constant relaxation time, on r²SCAN's bands with spin–orbit coupling", "program": "The DFT code and BoltzTraP2 26.3.1", "known_error": "In our only tests with gaps over 1 eV in r²SCAN, on three oxides and TiCoSb, whose gaps reach 2.2 eV, it fell short of all 14 measured coefficients, typically by a third."}, "notes": ["BoltzTraP2 interpolated the bands from 46 k-points that symmetry leaves distinct, and misses further points near the edges by about 2 meV.", "Each mass is that of one parabolic band with as many holes and the same conductivity or Seebeck coefficient.", "The values without an axis are for grains of all orientations side by side.", "While one sign of carrier conducts, the coefficient depends on how the relaxation time changes with energy, and not on its length. The second set of values has scattering in proportion to the density of states, which in doped crystals missed measurements by more, nearly always falling short, and sometimes had the wrong sign.", "Doping only moves the Fermi level in the static crystal's bands, which is crude at 10²¹ per cm³. Phonon drag and polarons are left out, and whether the crystal can be so doped or so heated isn't calculated.", "The remaining notes are on the crystal's structure and ground state.", "The gap in r²SCAN is typically 20 to 30% too narrow, by our tests."], "caution": "Some of these results are doubtful; see the notes after them.", "structure": {"cell": {"a": 8.187, "c": 7.671}, "sites": [["Sc", "4f", "1/3", "2/3", 0.0449], ["Se", "6h", 0.3018, 0.0319, 0.25], ["O", "6h", 0.1275, 0.509, 0.25], ["O", "12i", 0.1678, 0.7489, 0.5783]], "relaxed_in": "r²SCAN", "starting_structure": "a measured one from the Crystallography Open Database"}, "values": {"net_doping_per_cm3": [1e+18, 1e+19, 1e+20, 1e+21], "seebeck_coefficient_microvolt_per_K": {"300 K": [770, 572, 373, 171], "600 K": [803, 605, 406, 204], "900 K": [829, 631, 432, 232]}, "seebeck_coefficient_with_scattering_by_density_of_states_microvolt_per_K": {"300 K": [760, 561, 364, 170], "600 K": [810, 612, 414, 214], "900 K": [836, 638, 439, 240]}, "seebeck_coefficient_by_axis_microvolt_per_K": {"a": {"300 K": [771, 573, 374, 172], "600 K": [802, 603, 405, 202], "900 K": [824, 626, 427, 226]}, "c": {"300 K": [758, 560, 361, 159], "600 K": [816, 617, 419, 222], "900 K": [870, 671, 473, 279]}}, "conductivity_over_relaxation_time_1e18_per_ohm_m_s": {"300 K": [0.004, 0.04, 0.4, 3.6], "600 K": [0.0026, 0.026, 0.26, 2.4], "900 K": [0.002, 0.02, 0.2, 1.8]}, "conductivity_over_relaxation_time_by_axis_1e18_per_ohm_m_s": {"a": {"300 K": [0.0054, 0.054, 0.54, 5.0], "600 K": [0.0036, 0.036, 0.36, 3.3], "900 K": [0.0027, 0.026, 0.26, 2.5]}, "c": {"300 K": [0.0012, 0.012, 0.12, 1.0], "600 K": [0.00075, 0.0075, 0.074, 0.69], "900 K": [0.00064, 0.0064, 0.063, 0.61]}}, "fermi_level_below_the_valence_band_top_eV": {"300 K": [-0.19, -0.13, -0.07, 0.0], "600 K": [-0.41, -0.29, -0.17, -0.05], "900 K": [-0.65, -0.47, -0.29, -0.1]}, "conductivity_mass_in_electron_masses": {"300 K": [7.0, 7.0, 7.1, 7.7], "600 K": [11, 11, 11, 12], "900 K": [14, 14, 14, 15]}, "seebeck_mass_in_electron_masses": {"300 K": [8.5, 8.5, 8.4, 7.4], "600 K": [5.5, 5.5, 5.5, 5.0], "900 K": [4.5, 4.5, 4.5, 4.2]}, "highest_power_factor_over_relaxation_time_1e10_W_per_m_K2_s": {"300 K": 11, "600 K": 10, "900 K": 9.9}, "doping_at_that_power_factor_per_cm3": {"300 K": 8e+20, "600 K": 1e+21, "900 K": 1e+21}, "seebeck_coefficient_at_that_power_factor_microvolt_per_K": {"300 K": 195, "600 K": 204, "900 K": 232}, "gap_of_these_bands_eV": 4.48}, "ground_state": {"method": "r²SCAN", "program": "dft", "energy_above_hull_meV_per_atom": 0, "magnetic_order": "none"}, "notes_on_the_results": {"notes": ["The holes are so heavy that they may hop rather than move in bands, which the calculation assumes.", "The bands have a gap of 4.48 eV, against a gap of 4.48 eV without spin–orbit coupling.", "Within 0.3 eV of their top, the valence bands have maxima at H (2 valleys, shared by 2 bands), at a point near k = (0.02, 0.03, 0.25) (2 valleys, 0.13 eV lower), at a point near k = (0.1, 0.12, 0.5) (one valley, 0.17 eV lower) and at a point near k = (0.18, 0.05, 0.5) (one valley, 0.21 eV lower). Here k is in the reciprocal axes of the conventional cell. Valleys with a barrier of under 15 meV between them count as one.", "The highest power factor is sought among the dopings of 10¹⁷ to 10²¹ per cm³ that give the coefficient the carriers' own sign, and leave the Fermi level within 0.5 eV of the gap. At 600 and 900 K it is still rising at one of those limits."]}, "run_times": {"this_property": ["r²SCAN+SOC single point with band energies, 2 runs (28 atoms, 3×3×3 k-mesh): 27 s (bands at 15 k-points) and 72 s (bands at 71 k-points) on 16 vCPUs (AMD EPYC).", "BoltzTraP2, band interpolation and Boltzmann transport (28 atoms, 29 bands, 46 irreducible k-points): 5 s on 4 vCPUs (AMD EPYC).", "BoltzTraP2, band interpolation and search for valleys (28 atoms, 29 bands, 46 irreducible k-points): 2 s on 4 vCPUs (AMD EPYC).", "Together these used 27 vCPU-minutes."]}}